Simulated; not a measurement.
{"formula": "Li4Tb3ErS8", "space_group": "R-3m", "property": "band gap", "method": {"name": "HSE06, without phonons or spin–orbit coupling", "program": "our DFT code", "known_error": "In our tests on six semiconductors with 4f electrons in the core, HSE06's gap was narrower than the measured one, mostly an edge of absorption, by 0.35 eV on average and by up to 0.6."}, "notes": ["Whether the gap is direct is left open, since the calculated cell is nearly 4 copies of a smaller one, whose bands it folds together.", "Real 4f levels can lie within the gap, and absorb light below it.", "The remaining notes are on the crystal's structure and ground state.", "Tb and Er are calculated as trivalent, with their 4f electrons held in the core, so those moments and levels are left out. Their PAW files are pslibrary's, regenerated with an added f projector that was set by agreement with VASP."], "values": {"band_gap_eV": 2.81, "gap_type": null, "least_direct_gap_eV": null}, "structure": {"cell": {"a": 7.819, "c": 18.518}, "sites": [["Li", "3a", 0, 0, 0], ["Li", "9e", 0.5, 0, 0], ["Tb", "9d", 0.5, 0, 0.5], ["Er", "3b", 0, 0, 0.5], ["S", "6c", 0, 0, 0.2503], ["S", "18h", 0.165, 0.835, 0.5831]], "relaxed_in": "r²SCAN", "starting_structure": "a calculated one from the Alexandria database"}, "ground_state": {"method": "r²SCAN", "program": "our DFT code", "energy_above_hull_meV_per_atom": 1, "band_gap_eV": 2.3, "magnetic_order_without_4f_moments": "none"}, "run_times": {"this_property": ["Our DFT code, HSE06 single point with band energies (16 atoms, 3×3×3 k-mesh, bands at 3 k-points): 2.1 min on 16 vCPUs (Intel Xeon)."]}}